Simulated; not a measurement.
{"formula": "TiRu7O16", "space_group": "Immm", "property": "magnetic ground state among collinear orders", "method": {"name": "r²SCAN", "program": "dft", "known_error": "On oxides and halides that come out as metals without a U in our tests, it told rightly whether a magnet has a net moment or is an antiferromagnet in 25 of 44, and gave moments to 32 of 38 that have no magnetic order. Its competing phases and elements may have used one too. Put on one zero, their energies agreed within 0.13 meV per atom in nine of ten, but about one magnetic run in fifty ended in another state."}, "notes": ["The moments are spins alone, and a site's is that within a sphere whose radius is about 0.4 of its atom's shortest bond. That holds only a third to three quarters of a 4d or 5d ion's spin.", "A label such as Ru1 counts that element's sites, in the structure's order.", "Without a U, r²SCAN can turn an insulating oxide or halide with moments into a metal.", "r²SCAN can give a metal moments that are too large, or that the real one lacks, and can choose the wrong order."], "caution": "Some of these results are doubtful; see the notes after them.", "values": {"magnetic_order": "ferrimagnetic", "kind_of_order_is_decided_in_this_method": true, "net_moment_μB_per_formula_unit": 1.96, "magnetisation_T": 0.09, "site_moments_μB": {"Ru1": -0.79, "Ru2": -0.85, "Ru3": 0.91, "Ru4": 0.87, "O1": 0.1}, "spin_polarisation_at_fermi_level_percent": -2, "list_of_orders": [{"order": "the ground state's order (spins opposed in none of the Ru3–Ru4 pairs at 3.06 Å, none of the Ru4–Ru4 pairs at 3.09 Å, none of the Ru1–Ru2 pairs at 3.10 Å, all of the Ru2–Ru3 pairs at 3.54 Å and all of the Ru2–Ru4 pairs at 3.56 Å)", "energy_meV_per_magnetic_atom": 0}, {"order": "spins opposed in all of the Ru3–Ru4 pairs at 3.06 Å, all of the Ru4–Ru4 pairs at 3.09 Å, half of the Ru1–Ru2 pairs at 3.10 Å, none of the Ru2–Ru3 pairs at 3.54 Å and all of the Ru2–Ru4 pairs at 3.56 Å", "energy_meV_per_magnetic_atom": 42}, {"order": "spins opposed in none of the Ru3–Ru4 pairs at 3.06 Å, all of the Ru4–Ru4 pairs at 3.09 Å, all of the Ru1–Ru2 pairs at 3.10 Å, half of the Ru2–Ru3 pairs at 3.54 Å and half of the Ru2–Ru4 pairs at 3.56 Å (0.2 to 0.8 μB on Ru)", "energy_meV_per_magnetic_atom": 50}]}, "structure": {"cell": {"a": 6.401, "b": 6.406, "c": 12.325}, "sites": [["Ti", "2a", 0, 0, 0], ["Ru", "2c", 0.5, 0.5, 0], ["Ru", "4i", 0, 0, 0.2483], ["Ru", "4j", 0.5, 0, 0.126], ["Ru", "4j", 0.5, 0, 0.3744], ["O", "4e", 0.3061, 0, 0], ["O", "4f", 0.1958, 0.5, 0], ["O", "8l", 0, 0.1962, 0.374], ["O", "8l", 0, 0.1973, 0.1222], ["O", "8m", 0.3018, 0, 0.2499]], "relaxed_in": "r²SCAN", "starting_structure": "an ordered model of a disordered alloy, made by putting other elements into a structure from the Materials Project or the Crystallography Open Database and relaxing it with the learned potential PET-OMat"}, "ground_state": {"method": "r²SCAN", "program": "dft", "energy_above_hull_meV_per_atom": 22}, "notes_on_the_results": {"notes": ["By their coarse meshes of k-points, the list's energies can be several meV off.", "The polarisation is averaged over about 0.1 eV, and is negative since it favours the minority spin.", "Spins are parallel out to 3.11 Å, and opposed in all of the Ru2–Ru3 pairs at 3.54 Å and in all of the Ru2–Ru4 pairs at 3.54 Å.", "This is the lowest state found from 16 collinear starts. The list's distances and energies, per Ru, are from rougher runs with fewer k-points, on the structure relaxed from parallel spins. Some spins of a parallel start turned over by themselves, so there is no relaxed parallel state to compare with. The list leaves out further states, from +50 up.", "The ground state leaves out spin–orbit coupling, which is strong on Ru, and can change or remove the moments, and with them the order and any gap."]}}